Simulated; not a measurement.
{"formula": "Sr2Pd4Ga3Sn", "space_group": "P-4m2", "property": "Bader charges", "method": {"name": "r²SCAN, with Bader's analysis of the density", "program": "our DFT code", "known_error": "In our tests on over 100 crystals, our DFT code's and VASP's mean charges of an element differed by 0.01 e in the median, and by about 0.3 e at most, in perchlorates, where our DFT code's match a calculation with all the electrons."}, "notes": ["Sites are numbered by element in the order of the structure's list, and are given only where an element's atoms differ by 0.05 e or more.", "A Bader charge is not an oxidation state: in a salt it's usually smaller, and in an alloy it also counts how the atoms share the space.", "Our own script averages the atoms' charges, and gives any maximum of the density on a bond between two like atoms of a non-metal or metalloid to those atoms.", "Electrons between the atoms, as in an electride, count as an atom's unless the density has a maximum there.", "The values leave out spin–orbit coupling."], "structure": {"cell": {"a": 4.478, "c": 10.334}, "sites": [["Sr", "2g", 0, 0.5, 0.24], ["Pd", "1a", 0, 0, 0], ["Pd", "1b", 0.5, 0.5, 0], ["Pd", "2g", 0, 0.5, 0.6396], ["Ga", "1c", 0.5, 0.5, 0.5], ["Ga", "2g", 0, 0.5, 0.8845], ["Sn", "1d", 0, 0, 0.5]], "relaxed_in": "r²SCAN", "starting_structure": "a calculated one from the Alexandria database"}, "values": {"mean_charges_e": {"Sr": 1.42, "Pd": -0.9, "Ga": 0.19, "Sn": 0.18}, "charges_of_unlike_sites_e": {"Pd1": -0.76, "Pd2": -0.76, "Pd3": -1.04}, "mean_basin_volumes_Å3": {"Sr": 18.6, "Pd": 23.6, "Ga": 17.6, "Sn": 23.0}}, "ground_state": {"method": "r²SCAN", "program": "our DFT code", "energy_above_hull_meV_per_atom": 34, "magnetic_order": "none"}, "run_times": {"this_property": ["Our DFT code, r²SCAN single point with Bader charges (10 atoms, 432 k-points): 72 s on 4 vCPUs (Intel Xeon)."]}}